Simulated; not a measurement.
{"formula": "C14H24AuKN2O6S2", "space_group": "P-1", "property": "electric field gradients and quadrupole couplings", "method": {"name": "r²SCAN+rVV10", "program": "dft", "known_error": "These runs use's own PAW data, which differ from the ground state's."}, "notes": ["The gradients are for atoms at rest. Vzz is the tensor's principal value of largest size. A coupling is the size of eQVzz/h, for the isotope's tabulated quadrupole moment Q (Stone, IAEA, INDC(NDS)-0833, 2021). A site's number counts its element's sites in the structure's order.", "Spin–orbit coupling is left out, which can move the gradients at and beside Au. In our tests it moved some heavy elements' by next to nothing, and Bi's in Bi₂Se₃ by over half.", "Our tests had no ²H, and no ¹⁴N in a molecule. Where water or a CH₃, NH₃ or NH₄ group turns, a measured coupling is an average, and can be far smaller.", "The remaining notes are on the crystal's structure and ground state.", "In our tests on compounds of Rh, Ir, Pd, Pt or Au with oxygen or a halogen, the gap in r²SCAN+rVV10 was typically 30 to 50% narrower than HSE06's, which may itself be too wide."], "caution": "Some of these results are doubtful; see the notes after them.", "values": {"sites": {"K": {"Vzz_1e21_V_per_m2": 2.16, "asymmetry": 0.74, "isotope": "39K", "quadrupole_coupling_size_MHz": 3.14, "highest_NQR_line_MHz": 1.71}, "Au": {"Vzz_1e21_V_per_m2": -54.1, "asymmetry": 0.37, "Vzz_axis": "towards a neighbouring S", "isotope": "197Au", "quadrupole_coupling_size_MHz": 716, "highest_NQR_line_MHz": 366}, "C1": {"Vzz_1e21_V_per_m2": 3.65, "asymmetry": 0.08}, "C2": {"Vzz_1e21_V_per_m2": 3.77, "asymmetry": 0.17}, "C3": {"Vzz_1e21_V_per_m2": 3.75, "asymmetry": 0.08}, "C4": {"Vzz_1e21_V_per_m2": 3.85, "asymmetry": 0.16}, "C5": {"Vzz_1e21_V_per_m2": 3.79, "asymmetry": 0.14}, "C6": {"Vzz_1e21_V_per_m2": 3.74, "asymmetry": 0.07}, "C7": {"Vzz_1e21_V_per_m2": -3.32, "asymmetry": 0.01}, "O1": {"Vzz_1e21_V_per_m2": -18.3, "asymmetry": 0.9, "isotope": "17O", "quadrupole_coupling_size_MHz": 11.3, "highest_NQR_line_MHz": 3.04}, "O2": {"Vzz_1e21_V_per_m2": -18.4, "asymmetry": 0.92, "isotope": "17O", "quadrupole_coupling_size_MHz": 11.4, "highest_NQR_line_MHz": 3.05}, "O3": {"Vzz_1e21_V_per_m2": -18.8, "asymmetry": 0.85, "isotope": "17O", "quadrupole_coupling_size_MHz": 11.6, "highest_NQR_line_MHz": 3.15}, "N": {"Vzz_1e21_V_per_m2": -6.58, "asymmetry": 0.31, "isotope": "14N", "quadrupole_coupling_size_MHz": 3.25, "highest_NQR_line_MHz": 2.69}, "H1": {"Vzz_1e21_V_per_m2": 2.53, "asymmetry": 0.07, "isotope": "2H", "quadrupole_coupling_size_MHz": 0.175, "highest_NQR_line_MHz": 0.134}, "H2": {"Vzz_1e21_V_per_m2": 2.52, "asymmetry": 0.08, "isotope": "2H", "quadrupole_coupling_size_MHz": 0.174, "highest_NQR_line_MHz": 0.134}, "H3": {"Vzz_1e21_V_per_m2": 2.48, "asymmetry": 0.08, "isotope": "2H", "quadrupole_coupling_size_MHz": 0.171, "highest_NQR_line_MHz": 0.132}, "H4": {"Vzz_1e21_V_per_m2": 2.49, "asymmetry": 0.08, "isotope": "2H", "quadrupole_coupling_size_MHz": 0.172, "highest_NQR_line_MHz": 0.133}, "H5": {"Vzz_1e21_V_per_m2": 2.45, "asymmetry": 0.07, "isotope": "2H", "quadrupole_coupling_size_MHz": 0.169, "highest_NQR_line_MHz": 0.13}, "H6": {"Vzz_1e21_V_per_m2": 2.45, "asymmetry": 0.08, "isotope": "2H", "quadrupole_coupling_size_MHz": 0.169, "highest_NQR_line_MHz": 0.13}, "H7": {"Vzz_1e21_V_per_m2": 2.48, "asymmetry": 0.08, "isotope": "2H", "quadrupole_coupling_size_MHz": 0.172, "highest_NQR_line_MHz": 0.132}, "H8": {"Vzz_1e21_V_per_m2": 2.49, "asymmetry": 0.08, "isotope": "2H", "quadrupole_coupling_size_MHz": 0.172, "highest_NQR_line_MHz": 0.132}, "H9": {"Vzz_1e21_V_per_m2": 2.46, "asymmetry": 0.08, "isotope": "2H", "quadrupole_coupling_size_MHz": 0.17, "highest_NQR_line_MHz": 0.131}, "H10": {"Vzz_1e21_V_per_m2": 2.51, "asymmetry": 0.08, "isotope": "2H", "quadrupole_coupling_size_MHz": 0.173, "highest_NQR_line_MHz": 0.133}, "H11": {"Vzz_1e21_V_per_m2": 2.46, "asymmetry": 0.08, "isotope": "2H", "quadrupole_coupling_size_MHz": 0.17, "highest_NQR_line_MHz": 0.131}, "H12": {"Vzz_1e21_V_per_m2": 2.51, "asymmetry": 0.07, "isotope": "2H", "quadrupole_coupling_size_MHz": 0.173, "highest_NQR_line_MHz": 0.133}, "S": {"Vzz_1e21_V_per_m2": 21.0, "asymmetry": 0.77, "isotope": "33S", "quadrupole_coupling_size_MHz": 35.2, "highest_NQR_line_MHz": 19.2}}}, "structure": {"cell": {"a": 7.046, "b": 7.996, "c": 10.222, "alpha": 74.93, "beta": 70.05, "gamma": 72.86}, "sites": [["K", "1a", 0, 0, 0], ["Au", "1h", 0.5, 0.5, 0.5], ["C", "2i", 0.0759, 0.6638, 0.298], ["C", "2i", 0.1034, 0.823, 0.3355], ["C", "2i", 0.1126, 0.4241, 0.8127], ["C", "2i", 0.2309, 0.0822, 0.2393], ["C", "2i", 0.2804, 0.3546, 0.8854], ["C", "2i", 0.3358, 0.1885, 0.103], ["C", "2i", 0.3951, 0.7896, 0.6737], ["O", "2i", 0.079, 0.2801, 0.7733], ["O", "2i", 0.2048, 0.2411, 0.0137], ["O", "2i", 0.2052, 0.927, 0.2103], ["N", "2i", 0.2822, 0.817, 0.7838], ["H", "2i", 0.0304, 0.5102, 0.1164], ["H", "2i", 0.0299, 0.5676, 0.3947], ["H", "2i", 0.0485, 0.0976, 0.614], ["H", "2i", 0.0783, 0.162, 0.2882], ["H", "2i", 0.1605, 0.5237, 0.7184], ["H", "2i", 0.197, 0.7781, 0.4103], ["H", "2i", 0.2235, 0.5976, 0.2306], ["H", "2i", 0.3258, 0.045, 0.3125], ["H", "2i", 0.3166, 0.4679, 0.9067], ["H", "2i", 0.3616, 0.3057, 0.1259], ["H", "2i", 0.4221, 0.2812, 0.8182], ["H", "2i", 0.4881, 0.1108, 0.0517], ["S", "2i", 0.438, 0.2395, 0.4842]], "relaxed_in": "r²SCAN+rVV10", "starting_structure": "a measured one from the Crystallography Open Database"}, "ground_state": {"method": "r²SCAN+rVV10", "program": "dft", "energy_above_hull_meV_per_atom": 238, "magnetic_order": "none"}, "notes_on_the_results": {"notes": ["By Löwdin's projections in the DFT code, Au's d orbitals hold 9.69 electrons, and dxy + dx²−y² − (dxz + dyz)/2 − dz² is +0.24, with z along the axis of Vzz. These counts move charge from anions to cations, so they compare only between sites with like neighbours, and to about 0.03 electron. A positive imbalance makes Vzz more positive, but uneven p orbitals, which aren't counted, often outweigh it.", "The gradient at Au is less sure than the known error says. Those of linear gold(I) were 11 to 38% too small, and those of square-planar gold(III) up to 1.9 mm/s off, most of all where the measured one is near zero.", "Where the asymmetry is near 1, Vzz's sign and axis say little."]}, "run_times": {"this_property": ["r²SCAN+rVV10 single point with electric field gradients (50 atoms, 90 k-points): 1.8 min on 4 vCPUs (Intel Xeon).", "r²SCAN+rVV10 single point (50 atoms, 90 k-points): 34 s on 16 vCPUs (AMD EPYC).", "Together these used 16 vCPU-minutes."]}}